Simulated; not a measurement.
{"formula": "SiSe2", "space_group": "Ibam", "property": "point defect", "of": {"defect": "O on Se's site"}, "method": {"name": "r²SCAN+rVV10 supercell at one k-point, searched from several starting structures in PBEsol, corrected for its size, and set against HSE06's band edges", "program": "VASP 6.6.1, with our DFT code for the band edges and the permittivity, and pydefect 0.10.1 for the correction", "known_error": "This sort of defect wasn't checked systematically, but donors' levels deeper than 0.1 eV were 0.4 eV from measured ones on average, and anion vacancies' 0.6 eV; formation energies were 0.5 eV off for Schottky and Frenkel pairs, nearly all in halides, and a like calculation of neutral oxygen vacancies was 0.8 eV off."}, "notes": ["Charges from +2 to −2 were calculated, in a supercell of 48 atoms whose images lie 11.7 Å apart. There, at one mean-value k-point, away from Γ, VASP relaxed 21 defect structures with PBEsol, and then, with r²SCAN+rVV10, the best at each charge that the defect held. A relaxation stops, often at its first step in the second functional, once it is predicted to gain under 4 meV more in the first or 8 meV in the second, and that gain is counted. One that runs out of steps may have up to 50 meV left. The size correction (after Kumagai and Oba) uses a static permittivity of 4.3 to 9.2 by axis.", "An electron that might trap itself beside it wasn't sought. Only the nearest neighbours are listed, so longer bonds may be left out.", "The remaining notes are on the crystal's structure and ground state.", "A real form can lie above another if it is made at high pressure or temperature. DFT can also misrank two forms, as r²SCAN puts rutile above anatase, and hcp Co above bcc.", "The gap in r²SCAN+rVV10 is typically 20 to 30% too narrow, by our tests."], "caution": "Some of these results are doubtful; see the notes after them.", "values": {"stable_charges": null, "transition_levels": null, "formation_energy_with_fermi_level_at_valence_band_top_eV": null, "formation_energy_with_fermi_level_in_mid_gap_eV": null}, "structure": {"cell": {"a": 5.999, "b": 9.57, "c": 5.849}, "sites": [["Si", "4a", 0, 0, 0.25], ["Se", "8j", 0.2146, 0.1244, 0]], "relaxed_in": "r²SCAN+rVV10", "starting_structure": "a measured one from the Crystallography Open Database"}, "ground_state": {"method": "r²SCAN+rVV10", "program": "our DFT code", "energy_above_hull_meV_per_atom": 15, "magnetic_order": "none"}, "notes_on_the_results": {"notes": ["The band edges are HSE06's, by our DFT code, 2.6 eV apart. Aligned by the mean electrostatic potential, HSE06's valence-band top lies 0.34 eV below r²SCAN+rVV10's, and its conduction-band bottom 0.27 eV above r²SCAN+rVV10's, whose gap is 2.01 eV with the supercell's settings. Unless it is said below, a deep level stays put while those edges move, so its depth changes by that edge's shift.", "The defect's levels aren't settled, since at a charge of +2 the whole cell rearranged. Started from the same rearrangement, the perfect supercell gains nothing that matters in PBEsol, so the rearrangement is the defect's own, and reaches too far for this cell.", "The study goes on without counting those runs of the defect, so none of the numbers below is settled. That leaves no calculated state at a charge of +2, though one there may be stable. It may lie far lower, so any formation energy below may be far too high, and any charge beyond those that were calculated is a guess. The states that are counted give no level in the gap.", "At a charge of 0, it has 2 Si at 1.68 Å, where Se had 2 Si at 2.28 Å, and lies 0.9 Å off the site.", "Formation energy, not settled: 0.98 eV with the Fermi level in mid-gap (0.98 eV at the valence-band top and 0.98 eV at the conduction-band bottom), under the conditions of growth that favour the defect most, with chemical potentials, counted from the elements at 0 K, of −3.85 eV for O and 0.00 eV for Se, in equilibrium with solid SiO₂ from the Materials Project.", "At a charge of +2 at least one starting structure didn't settle, or rearranged the whole cell, and is left out.", "These further numbers aren't settled. A state at a charge of +2 isn't counted, since the whole cell rearranged. If it is counted, then by r²SCAN+rVV10's own states, at +2, 0 and −2, the uncounted state at a charge of +2 misses being stable by 0.94 eV.", "The remaining notes are on the crystal's structure and ground state.", "The crystal lies 15 meV per atom above another structure of this formula, one built by analogy with a form of SiS₂, in space group P2_1/c, whose strongest bonds, judged by their lengths, form layers."]}, "run_times": {"this_property": ["Our DFT code, r²SCAN single point, 2 runs (6 atoms): 4 s (72 k-points) and 8 s (245 k-points) on 4 vCPUs (Intel Xeon 6975P-C).", "Our DFT code, r²SCAN single point with band energies, 3 runs (6 atoms): from 4 s (5×5×5 k-mesh, bands at 4 k-points) to 15 s (72 k-points, bands at 78 k-points) on 4 vCPUs, summing to 25 s.", "Our DFT code, HSE06 single point with band energies (6 atoms, 4×4×4 k-mesh, bands at 2 k-points): 30 s on 16 vCPUs (Intel Xeon).", "Our DFT code, r²SCAN DFPT Γ-point phonons, permittivity and Born charges with their ground state (6 atoms, 5×5×5 k-mesh, further k-points of its own for the field's response): 60 s on 4 vCPUs (Intel Xeon Platinum 8488C).", "pydefect, finite-size charge corrections, 20 runs: 2 to 3 s each on 4 vCPUs, summing to 41 s.", "Its runs, timed or not, include those on the perfect crystal, and any on an element, but not those behind its hull of competing phases."]}}